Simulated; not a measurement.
{"formula": "Zr2TiNi2Pd2As4", "space_group": "Pm", "property": "orbital make-up of the electronic states", "method": {"name": "r²SCAN, with Löwdin's projections of the states", "program": "our DFT code", "known_error": "In our tests on 61 crystals, our DFT code and VASP agreed within 0.05 eV on a centre and 1 point on a share nine times in ten, but another choice of orbitals often changes a share by 10 to 60% of itself, and typically moves a centre by 0.1 eV, or by 0.3 for an early metal's d and 0.7 for a metal's p."}, "notes": ["Our DFT code projects the states on free atoms' orbitals, made orthogonal by Löwdin's method, and our own script averages over energy, so counts and shares are approximate.", "A shell's centre is the mean energy of the middle 80% of its filled states, over all its element's atoms, and its marks are the means around their 10% and 90% points. Its count includes its share of the bonds, so a formally empty shell has one too.", "Energies are from the Fermi level, and states are counted down to −12 eV, or −17 for Zr 4d, Ti 3d, As 4s and As 4p. A shell may have gaps between its marks, so its centre is a mean and needn't be a level. Weight in a distant band can pull a mark far out, and the centre too.", "Densities of states are of both spins, and are converged to about 5%, except beside narrow peaks and in dips. Those at the Fermi level are averaged over about 0.1 eV, so beside a steep edge they take in its tail.", "The rest of the states lies in shells that aren't named, such as most elements' outer s, or in no orbital, as between the atoms. Most metals' empty p shells aren't projected on, so their neighbours' counts and shares take in part of that weight."], "values": {"filled_shells": {"Zr 4d": {"electrons_per_atom": 3.1, "centre_eV": -3.01, "lower_mark_eV": -7.7, "upper_mark_eV": -0.7}, "Ti 3d": {"electrons_per_atom": 2.9, "centre_eV": -2.3, "lower_mark_eV": -6.0, "upper_mark_eV": -0.6}, "Ni 3d": {"electrons_per_atom": 8.9, "centre_eV": -2.22, "lower_mark_eV": -4.1, "upper_mark_eV": -1.0}, "Pd 4d": {"electrons_per_atom": 9.1, "centre_eV": -4.05, "lower_mark_eV": -5.7, "upper_mark_eV": -2.0}, "As 4s": {"electrons_per_atom": 1.6, "centre_eV": -12.15, "lower_mark_eV": -13.0, "upper_mark_eV": -7.8}, "As 4p": {"electrons_per_atom": 3.8, "centre_eV": -4.28, "lower_mark_eV": -6.4, "upper_mark_eV": -1.3}}, "states_at_the_fermi_level_per_eV_per_atom": 0.2, "mean_states_per_eV_per_atom_in_ranges_from_the_fermi_level": {"−1.5 to 0 eV": 0.6, "−0.3 to 0 eV": 0.17, "0 to 0.3 eV": 0.55, "0 to 1.5 eV": 0.66}, "shares_at_the_fermi_level_percent": {"Zr 4d": 33, "Ti 3d": 23, "Ni 3d": 18, "As 4p": 12, "Pd 4d": 8, "As 4s": 1, "the rest": 5}, "states_at_the_fermi_level_per_eV_per_atom_of_its_element": {"Zr 4d": 0.37, "Ti 3d": 0.52, "Ni 3d": 0.2, "Pd 4d": 0.089, "As 4s": 0.006, "As 4p": 0.069}}, "structure": {"cell": {"a": 6.526, "b": 3.831, "c": 7.31, "beta": 89.83}, "sites": [["Zr", "1a", 0, 0, 0], ["Zr", "1a", 0.4951, 0, 0.1532], ["Ti", "1b", 0.5554, 0.5, 0.5259], ["Ni", "1a", 0.4114, 0, 0.7734], ["Ni", "1a", 0.8906, 0, 0.3819], ["Pd", "1b", 0.1789, 0.5, 0.2739], ["Pd", "1b", 0.671, 0.5, 0.8929], ["As", "1a", 0.2759, 0, 0.4796], ["As", "1a", 0.7923, 0, 0.6855], ["As", "1b", 0.2773, 0.5, 0.9234], ["As", "1b", 0.7859, 0.5, 0.2266]], "relaxed_in": "r²SCAN", "starting_structure": "a calculated one from the Open Quantum Materials Database"}, "ground_state": {"method": "r²SCAN", "program": "our DFT code", "energy_above_hull_meV_per_atom": 44, "magnetic_order": "none"}, "notes_on_the_results": {"notes": ["Within 1.5 eV of the Fermi level the density of states, per eV and atom and averaged over about 0.1 eV, is highest (1.04) at the lower end of that range. Within 1.5 eV of the Fermi level it is lowest (0.16) at −0.15 eV."]}, "run_times": {"this_property": ["Our DFT code, r²SCAN single point with density of states (11 atoms, 270 k-points, 1,530-point k-mesh for the density of states): 2.0 min on 16 vCPUs (Intel Xeon)."]}}